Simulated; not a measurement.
{"formula": "Mg2SiSe4", "space_group": "Pnma", "property": "point defect", "of": {"defect": "Co on Mg's site", "site": ["Mg", "4a", 0, 0, 0]}, "method": {"name": "HSE06 supercell at one k-point, with the atoms held where r²SCAN left them after a search in PBEsol, and corrected for its size", "program": "VASP 6.6.1, with our DFT code for the band gap and the permittivities, and pydefect 0.10.1 for the correction", "known_error": "Twelve levels of V to Ni in five semiconductors, none an oxide or halide, lay 0.2 eV too near the valence band on average and up to 0.75."}, "notes": ["Where Co has a partly filled d or f shell, its levels are less sure, since its structures and spins are r²SCAN's, and a hybrid too can misplace such a shell.", "Only the nearest neighbours are listed, so longer bonds may be left out.", "The remaining notes are on the crystal's structure and ground state.", "The gap in r²SCAN is typically 20 to 30% too narrow, by our tests."], "caution": "Some of these results are doubtful; see the notes after them.", "structure": {"cell": {"a": 13.405, "b": 7.831, "c": 6.254}, "sites": [["Mg", "4a", 0, 0, 0], ["Mg", "4c", 0.2318, 0.25, 0.4939], ["Si", "4c", 0.4111, 0.25, 0.9045], ["Se", "4c", 0.0677, 0.25, 0.7431], ["Se", "4c", 0.4076, 0.25, 0.2646], ["Se", "8d", 0.1673, 0.5212, 0.2491]], "relaxed_in": "r²SCAN", "starting_structure": "a calculated one from the Materials Project"}, "values": {"host_band_gap_eV": 3.07, "stable_charges": [0, -1], "transition_levels": [{"charges": "0/-1", "above_valence_band_eV": 2.36, "below_conduction_band_eV": 0.71}]}, "ground_state": {"method": "r²SCAN", "program": "our DFT code", "energy_above_hull_meV_per_atom": 0, "magnetic_order": "none"}, "notes_on_the_results": {"notes": ["Charges from +3 to −1 were calculated, in a supercell of 56 atoms whose images lie 10.0 Å apart. There, at one mean-value k-point, away from Γ, VASP relaxed 22 defect structures with PBEsol, and then, with r²SCAN, the best at each charge that the defect held. A relaxation stops, often at its first step in the second functional, once it is predicted to gain under 4 meV more in the first or 8 meV in the second, and that gain is counted. One that runs out of steps may have up to 50 meV left. The size correction (after Kumagai and Oba) uses a static permittivity of 9.4 to 10.7 by axis. Of two sites it is on the one that is lowest at a charge of +1, by 0.64 eV in PBEsol. Its other charges were started only there, and on another site its levels may differ.", "VASP then ran HSE06 on three of the defect's structures and on the perfect cell, with the atoms held. Those are the states that were stable in r²SCAN or might become so, and the hybrid hasn't tested any other charge. The valence-band top is the perfect cell's highest level, moved by r²SCAN's step from its k-point to the true top, and the gap of 3.1 eV is HSE06's by our DFT code.", "As the Fermi level rises through the gap, the defect's charge goes from 0 to −1. (0/−1) lies 2.36 eV above the valence-band top and 0.71 eV below the conduction-band bottom. No positive state was found to be stable in the gap (though the crossing (+1/0) lies only 0.13 eV inside the valence band).", "Counting from the valence-band top, the study from r²SCAN's energies, in the same gap, has (+1/0) at 0.67 eV; (0/−1) at 2.13 eV.", "At a charge of 0, with three unpaired electrons and 92% of the atoms' spin on one Co, it has 6 Se at 2.62 to 2.66 Å, where Mg had 6 Se at 2.69 to 2.74 Å. At a charge of −1, with two unpaired electrons and 96% of the atoms' spin on one Co, it has 6 Se at 2.61 to 2.65 Å, where Mg had 6 Se at 2.69 to 2.74 Å.", "HSE06 often makes so wide a gap too narrow, by a few tenths of an eV or, in the widest, by over 2 eV, so levels may lie further from one edge or both than is given, and one just inside the true gap may be missed."]}, "run_times": {"this_property": ["Our DFT code, r²SCAN single point (28 atoms, 18 k-points): 23 s on 4 vCPUs (AMD EPYC).", "Our DFT code, HSE06 single point (28 atoms, 18 k-points): 1.9 min on 32 vCPUs (AMD EPYC).", "Our DFT code, r²SCAN single point with band energies (28 atoms, 32 k-points, bands at 4 k-points): 14 s on 16 vCPUs (AMD EPYC).", "Our DFT code, r²SCAN DFPT Γ-point phonons, permittivity and Born charges with their ground state (28 atoms, 24 k-points, further k-points of its own for the field's response): 3.7 min on 16 vCPUs (AMD EPYC).", "pydefect, finite-size charge corrections, 25 runs: 2 to 3 s each on 4 vCPUs, summing to 60 s.", "Its runs, timed or not, include those on the perfect crystal, and the semilocal search for the defect's structures."]}}